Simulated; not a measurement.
{"formula": "Nb(S2)(P2S6)", "space_group": "Cmce", "property": "band gap", "method": {"name": "HSE06, without phonons or spin–orbit coupling, but for the values that name the coupling", "program": "dft", "known_error": "In our tests on 150 semiconductors to which it gave 1 to 4 eV, HSE06 missed the measured gap by 0.3 eV on average, and was up to about 1 eV too narrow in ionic ones."}, "notes": ["HSE06's band edges were sought on its k-mesh, at points where the ground state's bands lie at or near their edges, and where its own levels pointed to a narrower gap. So a place that symmetry doesn't fix is usually taken from those bands, and is only rough.", "Coordinates of k are in the reciprocal axes of the conventional cell.", "The remaining notes are on the crystal's structure and ground state.", "A real form can lie above another if it is made at high pressure or temperature. DFT can also misrank two forms, as r²SCAN puts rutile above anatase, and hcp Co above bcc."], "values": {"band_gap_eV": 2.25, "gap_type": "indirect", "valence_top_at": "near k = (0, 0.43, 0)", "conduction_bottom_at": "zone-boundary point k = (1, 0, 0)", "least_direct_gap_eV": 2.32, "least_direct_gap_at": "near k = (0, 0.25, 0)", "band_gap_with_spin_orbit_eV": 2.25}, "structure": {"cell": {"a": 20.206, "b": 11.619, "c": 9.576}, "sites": [["Nb", "8d", 0.0705, 0, 0], ["P", "16g", 0.1889, 0.1862, 0.0162], ["S", "8f", 0, 0.014, 0.7845], ["S", "8f", 0, 0.143, 0.1253], ["S", "16g", 0.113, 0.1896, 0.8822], ["S", "16g", 0.1668, 0.0754, 0.1673], ["S", "16g", 0.2178, 0.1476, 0.5778]], "relaxed_in": "r²SCAN+rVV10", "starting_structure": "a measured one from the Crystallography Open Database"}, "ground_state": {"method": "r²SCAN+rVV10", "program": "dft", "energy_above_hull_meV_per_atom": 10, "band_gap_eV": 1.55, "magnetic_order": "none"}, "notes_on_the_results": {"notes": ["Spin–orbit coupling doesn't change the gap in r²SCAN on this structure, and so is taken not to change HSE06's.", "The remaining notes are on the crystal's structure and ground state.", "The crystal lies 10 meV per atom above another structure of this formula, a measured one (COD 1536801) in space group P-4n2."]}, "run_times": {"this_property": ["HSE06 single point with band energies (44 atoms, 6 k-points, bands at 3 k-points): 33 s on 32 vCPUs (AMD EPYC).", "r²SCAN single point (44 atoms, 8 k-points): 20 s on 4 vCPUs (Intel Xeon 6975P-C).", "r²SCAN single point (44 atoms, 32 k-points): 16 s on 16 vCPUs (AMD EPYC).", "r²SCAN single point with band energies, 2 runs (44 atoms, 8 k-points): 16 s (bands at 15 k-points) and 29 s (bands at 30 k-points) on 16 vCPUs (AMD EPYC).", "r²SCAN+SOC single point with band energies (44 atoms, 8 k-points, with a search for the band edges over many further k-points): 43 s on 16 vCPUs (AMD EPYC).", "Together these used 47 vCPU-minutes.", "Of these, the runs added for a study of the band edges with spin–orbit coupling (methods run: r²SCAN, r²SCAN+SOC) used 29 vCPU-minutes.", "A calculation may also rest on runs that weren't added for it."]}}